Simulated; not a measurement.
{"material": "amorphous Al₀.₈Dy₀.₂O₁.₅ on Ge", "family": "amorphous insulators on silicon, germanium and other cubic channels", "design": {"channel": "Ge", "host": "Al", "guest": "Dy", "share": 0.2, "nitrogen": 0}, "what": "one periodic stack of amorphous Al₀.₈Dy₀.₂O₁.₅ and Ge(001), with two interfaces", "formula": "Al45Dy11Ge88O100", "method": "A stack is periodic, with two abrupt interfaces on Ge(001), and has no native oxide, interlayer, hydrogen or fixed charge. The insulator has just enough extra anions to take the electrons of the faces' cut bonds. The insulator was melted and quenched between the faces by the learned potential PET-MAD, with every mass set to 25 u, under restraints that keep the channel whole, its back bonds free of anions, the anions apart and the film unpolarised. Then r²SCAN relaxed it for up to about eight steps at one k-point, with the channel's inner planes held, and lined up the two sides by the potentials at their atoms. The insulator's edges are medians over 6 cells of the glass alone, which PET-MAD quenched and r²SCAN relaxed. They are from PBE0 with 1/ε∞ of exact exchange, in one snapshot of PET-MAD's zero-point and 300 K vibrations. The channel's edges are HSE06's at r²SCAN's lattice, with the valence edge raised as spin–orbit coupling raises r²SCAN's. The code is our DFT code, but for the channel's lattice and spin–orbit shift and the glass's ε∞, which are VASP's.", "check_against_measurements": {"summary": "This method failed its check, against internal photoemission from one group on 12 channels and photoemission from seven groups on silicon. Between channels, a change in the insulator's conduction edge over the channel's valence edge was 0.68 eV off (root mean square), where 0.5 was allowed and predicting no change gives 0.70. A change of insulator was 0.69 eV off for electrons, against 0.64, and 0.87 for holes, against 0.92. Without silica, both were about twice as far off as predicting no change. Against internal photoemission, the conduction edges of insulators other than silica lay 0.5 eV too low on silicon, on average, and 0.5 eV too high on germanium. Barriers for holes were 0.7 eV too high on average, and Al₂O₃'s and HfO₂'s on silicon 0.9 to 2.3 eV too high. Nine of the alloy channels weren't compared, SiGe among them. The channel's gap, which the barrier for electrons subtracts, is unchecked, as are the density, the permittivity and the bonds.", "properties": {}}, "known_limit": "Where our DFT code holds a lanthanide's 4f shell in the core, it uses pslibrary's PAW files with an added f projector. That projector was set by agreement with VASP, so a repeat in VASP isn't wholly independent.", "caveats": ["The potential feels no long-range field, and it sets where the ions near the interface end up, and so the interface's dipole. Melting eight pairs again in r²SCAN moved their mean barriers by up to 0.7 eV, and the standard errors leave that out.", "A stack has a gap if r²SCAN gives it over 0.3 eV at its one k-point. The others are averaged in, and the mean is unsound if they are the majority.", "The learned potential treated Dy as Y. DFT has Dy with its 4f shell in the core, so the edges leave out any 4f levels.", "By our own rule, a cell is partly crystallised if its cations' strongest Bragg peak is over half a perfect crystal's. Glassy ones have 0.15 to 0.4 of it, and some lie between.", "The hybrid's gaps of these glasses can miss those of real films by about 2 eV either way. Silica's is 9.9 eV against a measured 8.9 (Afanas'ev and Stesmans, 2000)."], "against_photoemission": "This very pair wasn't compared. In the check's Al₂O₃ on Ge, the insulator's conduction edge over the channel's valence edge is 0.58 eV above one group's measured value, and the barrier for holes is 0.48 eV above what follows from that group's gap of the insulator. This design may miss by another amount.", "this_stack": {"electron_barrier_ev": 2.825, "hole_barrier_ev": 3.38, "r2scan_gap_at_one_k_point_ev": 0.808}, "mean_of_all_stacks": {"electron_barrier_ev": 2.745, "hole_barrier_ev": 3.46, "percent_with_a_gap": 80.0}, "partly_crystallised": false, "strongest_bragg_peak_of_the_cations": 0.193, "mean_atom_of_the_channel_faces": {"bonds_to_insulator_anions": 2.0, "bonds_to_insulator_cations": 0.062, "bonds_along_the_face": 0.0, "share_with_under_four_bonds": 0.0}, "largest_force_left_ev_angstrom": 0.093, "quench_ps": 13.8, "structure_from_learned_potential": {"lattice_angstrom": [[11.361, 0.0, 0.0], [0.0, 11.361, 0.0], [0.0, 0.0, 32.138]], "sites_fractional": [["Ge", 0.9974, 0.9675, 0.4487], ["Ge", 0.278, 0.2762, 0.4393], ["Ge", 0.9859, 0.4697, 0.4353], ["Ge", 0.2904, 0.7535, 0.4401], ["Ge", 0.4899, 0.9748, 0.4452], ["Ge", 0.7721, 0.2679, 0.441], ["Ge", 0.4885, 0.4834, 0.4407], ["Ge", 0.7854, 0.7541, 0.4483], ["Ge", 0.1348, 0.3718, 0.3938], ["Ge", 0.3828, 0.1211, 0.4003], ["Ge", 0.1338, 0.8648, 0.4012], ["Ge", 0.3917, 0.6229, 0.3932], ["Ge", 0.629, 0.372, 0.3975], ["Ge", 0.883, 0.1149, 0.403], ["Ge", 0.6368, 0.8678, 0.4031], ["Ge", 0.8779, 0.62, 0.397], ["Ge", 0.0012, 0.2436, 0.3548], ["Ge", 0.25, 0.0004, 0.3561], ["Ge", 0.0032, 0.7496, 0.3547], ["Ge", 0.2529, 0.505, 0.3523], ["Ge", 0.5023, 0.2478, 0.3544], ["Ge", 0.7527, 0.9998, 0.3566], ["Ge", 0.512, 0.7547, 0.3533], ["Ge", 0.7471, 0.5011, 0.3535], ["Ge", 0.125, 0.125, 0.3093], ["Ge", 0.375, 0.375, 0.3093], ["Ge", 0.125, 0.625, 0.3093], ["Ge", 0.375, 0.875, 0.3093], ["Ge", 0.625, 0.125, 0.3093], ["Ge", 0.875, 0.375, 0.3093], ["Ge", 0.625, 0.625, 0.3093], ["Ge", 0.875, 0.875, 0.3093], ["Ge", 0.0, 0.0, 0.2651], ["Ge", 0.25, 0.25, 0.2651], ["Ge", 0.0, 0.5, 0.2651], ["Ge", 0.25, 0.75, 0.2651], ["Ge", 0.5, 0.0, 0.2651], ["Ge", 0.75, 0.25, 0.2651], ["Ge", 0.5, 0.5, 0.2651], ["Ge", 0.75, 0.75, 0.2651], ["Ge", 0.125, 0.375, 0.2209], ["Ge", 0.375, 0.125, 0.2209], ["Ge", 0.125, 0.875, 0.2209], ["Ge", 0.375, 0.625, 0.2209], ["Ge", 0.625, 0.375, 0.2209], ["Ge", 0.875, 0.125, 0.2209], ["Ge", 0.625, 0.875, 0.2209], ["Ge", 0.875, 0.625, 0.2209], ["Ge", 0.0, 0.25, 0.1768], ["Ge", 0.25, 0.0, 0.1768], ["Ge", 0.0, 0.75, 0.1768], ["Ge", 0.25, 0.5, 0.1768], ["Ge", 0.5, 0.25, 0.1768], ["Ge", 0.75, 0.0, 0.1768], ["Ge", 0.5, 0.75, 0.1768], ["Ge", 0.75, 0.5, 0.1768], ["Ge", 0.125, 0.125, 0.1326], ["Ge", 0.375, 0.375, 0.1326], ["Ge", 0.125, 0.625, 0.1326], ["Ge", 0.375, 0.875, 0.1326], ["Ge", 0.625, 0.125, 0.1326], ["Ge", 0.875, 0.375, 0.1326], ["Ge", 0.625, 0.625, 0.1326], ["Ge", 0.875, 0.875, 0.1326], ["Ge", 0.9986, 0.0077, 0.0867], ["Ge", 0.2441, 0.2543, 0.0859], ["Ge", 0.9957, 0.5076, 0.0843], ["Ge", 0.2472, 0.7519, 0.0855], ["Ge", 0.4913, 0.0109, 0.0896], ["Ge", 0.7497, 0.2516, 0.0873], ["Ge", 0.4921, 0.51, 0.0925], ["Ge", 0.7525, 0.7471, 0.0883], ["Ge", 0.1324, 0.3936, 0.0398], ["Ge", 0.3631, 0.1229, 0.0411], ["Ge", 0.1154, 0.8781, 0.0413], ["Ge", 0.393, 0.6385, 0.0435], ["Ge", 0.6117, 0.3839, 0.052], ["Ge", 0.8901, 0.1478, 0.0404], ["Ge", 0.6307, 0.89, 0.0529], ["Ge", 0.8666, 0.6307, 0.0368], ["Ge", 0.0242, 0.266, 0.9912], ["Ge", 0.2603, 0.9754, 0.9941], ["Ge", 0.9783, 0.7771, 0.992], ["Ge", 0.296, 0.4938, 0.9994], ["Ge", 0.482, 0.2725, 0.0065], ["Ge", 0.7696, 0.9929, 0.0086], ["Ge", 0.501, 0.7988, 0.0029], ["Ge", 0.714, 0.5036, 0.0023], ["O", 0.4861, 0.7485, 0.6331], ["O", 0.7934, 0.1434, 0.5753], ["O", 0.1932, 0.2294, 0.4806], ["O", 0.7756, 0.1655, 0.7483], ["Al", 0.6828, 0.4232, 0.8549], ["Al", 0.1827, 0.4784, 0.8446], ["O", 0.8502, 0.8512, 0.5914], ["O", 0.701, 0.5765, 0.6376], ["O", 0.6406, 0.951, 0.754], ["O", 0.1686, 0.3772, 0.7027], ["O", 0.0737, 0.7632, 0.9512], ["O", 0.4006, 0.9123, 0.8747], ["Al", 0.5299, 0.613, 0.7903], ["O", 0.5001, 0.5262, 0.7472], ["O", 0.9743, 0.3178, 0.9426], ["O", 0.5455, 0.5558, 0.4838], ["O", 0.4246, 0.7234, 0.8072], ["O", 0.2696, 0.8283, 0.6688], ["Al", 0.1821, 0.7451, 0.5763], ["O", 0.8837, 0.3689, 0.4567], ["O", 0.6354, 0.5574, 0.8271], ["Al", 0.3333, 0.6092, 0.9061], ["O", 0.0391, 0.5345, 0.48], ["O", 0.7908, 0.7781, 0.8264], ["Al", 0.9332, 0.4905, 0.8758], ["O", 0.6828, 0.7614, 0.6902], ["Al", 0.1531, 0.1213, 0.5161], ["O", 0.4759, 0.0762, 0.5868], ["O", 0.8692, 0.2272, 0.6729], ["O", 0.6587, 0.0809, 0.8224], ["Al", 0.0125, 0.964, 0.8583], ["Al", 0.1074, 0.1804, 0.7611], ["O", 0.0472, 0.8355, 0.6672], ["O", 0.2884, 0.5845, 0.9566], ["Al", 0.0776, 0.5039, 0.7059], ["O", 0.4573, 0.9838, 0.6693], ["Al", 0.0219, 0.5439, 0.6165], ["Dy", 0.9141, 0.423, 0.7864], ["O", 0.3225, 0.9589, 0.7515], ["O", 0.6699, 0.9664, 0.6218], ["O", 0.6232, 0.5487, 0.9607], ["O", 0.1244, 0.6275, 0.8432], ["Dy", 0.9332, 0.7415, 0.5385], ["O", 0.9921, 0.2816, 0.7517], ["Al", 0.5346, 0.2632, 0.701], ["O", 0.3804, 0.8776, 0.9821], ["Al", 0.3793, 0.0988, 0.7619], ["Al", 0.2639, 0.8931, 0.8967], ["O", 0.6402, 0.7035, 0.7681], ["O", 0.4572, 0.7842, 0.7234], ["O", 0.7865, 0.3748, 0.9868], ["Al", 0.633, 0.1278, 0.9297], ["Al", 0.1588, 0.7227, 0.668], ["O", 0.7615, 0.6889, 0.4991], ["Al", 0.7719, 0.5047, 0.5976], ["O", 0.6745, 0.0125, 0.9643], ["O", 0.5793, 0.716, 0.5575], ["O", 0.5207, 0.1178, 0.8929], ["O", 0.2016, 0.602, 0.6983], ["O", 0.2735, 0.6479, 0.4785], ["Dy", 0.682, 0.7646, 0.6245], ["Al", 0.4737, 0.7877, 0.855], ["O", 0.4222, 0.535, 0.5808], ["O", 0.8883, 0.9959, 0.8266], ["O", 0.1935, 0.1443, 0.6576], ["Al", 0.3817, 0.1829, 0.566], ["Al", 0.7319, 0.2866, 0.6597], ["O", 0.9652, 0.6131, 0.905], ["Dy", 0.1773, 0.9896, 0.6951], ["Dy", 0.6726, 0.283, 0.5481], ["O", 0.8994, 0.5936, 0.5855], ["O", 0.9028, 0.8485, 0.471], ["O", 0.7818, 0.3319, 0.8266], ["Al", 0.8022, 0.0071, 0.5994], ["Dy", 0.9541, 0.2214, 0.6094], ["O", 0.5949, 0.7931, 0.9572], ["O", 0.7948, 0.5452, 0.7577], ["O", 0.4809, 0.6707, 0.8941], ["O", 0.3798, 0.3825, 0.4603], ["O", 0.3939, 0.3204, 0.6923], ["Al", 0.4476, 0.681, 0.5856], ["O", 0.2934, 0.0799, 0.5372], ["Dy", 0.4179, 0.2953, 0.9061], ["Al", 0.8207, 0.3356, 0.9368], ["O", 0.2448, 0.7394, 0.8974], ["O", 0.5833, 0.8834, 0.8389], ["Al", 0.3748, 0.4127, 0.557], ["Al", 0.0863, 0.7085, 0.8968], ["O", 0.3781, 0.8679, 0.4662], ["Al", 0.1358, 0.1182, 0.9214], ["Al", 0.4215, 0.8362, 0.6718], ["Al", 0.612, 0.8193, 0.7332], ["O", 0.7778, 0.3523, 0.6116], ["O", 0.9893, 0.8168, 0.8742], ["O", 0.245, 0.496, 0.7932], ["O", 0.7975, 0.4394, 0.8971], ["Al", 0.7572, 0.6419, 0.8], ["O", 0.1408, 0.6517, 0.6186], ["O", 0.0785, 0.8582, 0.5777], ["O", 0.5541, 0.3737, 0.8761], ["O", 0.2313, 0.4453, 0.5327], ["O", 0.0307, 0.0758, 0.7289], ["O", 0.6517, 0.3678, 0.697], ["O", 0.0815, 0.2073, 0.5544], ["Al", 0.6385, 0.6085, 0.5221], ["O", 0.0404, 0.4086, 0.8488], ["O", 0.2518, 0.1792, 0.89], ["O", 0.2111, 0.7487, 0.7658], ["O", 0.0426, 0.5498, 0.7573], ["O", 0.1082, 0.6674, 0.538], ["O", 0.5461, 0.2277, 0.9598], ["O", 0.477, 0.2965, 0.5456], ["O", 0.3889, 0.0939, 0.8182], ["O", 0.8463, 0.8769, 0.9758], ["Al", 0.9067, 0.174, 0.7229], ["Al", 0.7382, 0.9259, 0.8347], ["O", 0.0547, 0.4014, 0.5986], ["Al", 0.2513, 0.2549, 0.6878], ["O", 0.175, 0.961, 0.8573], ["O", 0.9764, 0.5307, 0.6677], ["O", 0.3791, 0.3691, 0.9782], ["Al", 0.8669, 0.7138, 0.8703], ["O", 0.1347, 0.1571, 0.812], ["O", 0.7592, 0.2075, 0.9168], ["O", 0.867, 0.5788, 0.8358], ["Al", 0.5137, 0.0273, 0.8493], ["Dy", 0.3236, 0.4804, 0.7305], ["Dy", 0.6732, 0.5641, 0.7073], ["O", 0.743, 0.9695, 0.8901], ["O", 0.6968, 0.4864, 0.5497], ["O", 0.2972, 0.4741, 0.8814], ["O", 0.331, 0.7752, 0.5678], ["O", 0.0669, 0.01, 0.4946], ["O", 0.7462, 0.7309, 0.9078], ["O", 0.2934, 0.2981, 0.5865], ["Al", 0.6544, 0.0956, 0.7664], ["Al", 0.1706, 0.5651, 0.5045], ["O", 0.7056, 0.2335, 0.4873], ["O", 0.5392, 0.0104, 0.4947], ["O", 0.5175, 0.1666, 0.7458], ["Al", 0.2432, 0.1001, 0.8423], ["Al", 0.7277, 0.8772, 0.9334], ["Dy", 0.8318, 0.1601, 0.8555], ["Al", 0.1558, 0.3397, 0.5647], ["Al", 0.1469, 0.6279, 0.7878], ["Al", 0.9902, 0.8883, 0.6204], ["O", 0.9394, 0.0319, 0.6257], ["O", 0.2178, 0.9839, 0.9393], ["O", 0.2559, 0.1771, 0.7388], ["O", 0.6031, 0.1887, 0.6565], ["Al", 0.6135, 0.6637, 0.9262], ["O", 0.1302, 0.1638, 0.9737], ["Dy", 0.4194, 0.9333, 0.5382], ["Al", 0.5487, 0.0536, 0.6351], ["Al", 0.3485, 0.8089, 0.7634], ["O", 0.0065, 0.0866, 0.8931]]}, "structure_after_r2scan": {"lattice_angstrom": [[11.361, 0.0, 0.0], [0.0, 11.361, 0.0], [0.0, 0.0, 32.138]], "sites_fractional": [["Ge", 0.9917, 0.9633, 0.4475], ["Ge", 0.275, 0.273, 0.4384], ["Ge", 0.9827, 0.4679, 0.4346], ["Ge", 0.2846, 0.7511, 0.4392], ["Ge", 0.485, 0.9708, 0.4456], ["Ge", 0.7689, 0.266, 0.4402], ["Ge", 0.4849, 0.4817, 0.4399], ["Ge", 0.7821, 0.7502, 0.4478], ["Ge", 0.1329, 0.3706, 0.3937], ["Ge", 0.3812, 0.1184, 0.4005], ["Ge", 0.1296, 0.8632, 0.4007], ["Ge", 0.3887, 0.622, 0.3931], ["Ge", 0.6269, 0.3708, 0.3973], ["Ge", 0.8788, 0.1124, 0.4031], ["Ge", 0.633, 0.866, 0.4037], ["Ge", 0.8759, 0.6178, 0.3964], ["Ge", 0.9992, 0.2421, 0.3545], ["Ge", 0.2486, 0.9985, 0.3556], ["Ge", 0.001, 0.748, 0.3538], ["Ge", 0.2512, 0.5035, 0.3518], ["Ge", 0.5005, 0.246, 0.3539], ["Ge", 0.7503, 0.9977, 0.356], ["Ge", 0.5101, 0.7526, 0.3528], ["Ge", 0.7451, 0.4993, 0.3527], ["Ge", 0.125, 0.125, 0.3093], ["Ge", 0.375, 0.375, 0.3093], ["Ge", 0.125, 0.625, 0.3093], ["Ge", 0.375, 0.875, 0.3093], ["Ge", 0.625, 0.125, 0.3093], ["Ge", 0.875, 0.375, 0.3093], ["Ge", 0.625, 0.625, 0.3093], ["Ge", 0.875, 0.875, 0.3093], ["Ge", 0.0, 0.0, 0.2651], ["Ge", 0.25, 0.25, 0.2651], ["Ge", 0.0, 0.5, 0.2651], ["Ge", 0.25, 0.75, 0.2651], ["Ge", 0.5, 0.0, 0.2651], ["Ge", 0.75, 0.25, 0.2651], ["Ge", 0.5, 0.5, 0.2651], ["Ge", 0.75, 0.75, 0.2651], ["Ge", 0.125, 0.375, 0.2209], ["Ge", 0.375, 0.125, 0.2209], ["Ge", 0.125, 0.875, 0.2209], ["Ge", 0.375, 0.625, 0.2209], ["Ge", 0.625, 0.375, 0.2209], ["Ge", 0.875, 0.125, 0.2209], ["Ge", 0.625, 0.875, 0.2209], ["Ge", 0.875, 0.625, 0.2209], ["Ge", 0.0, 0.25, 0.1768], ["Ge", 0.25, 0.0, 0.1768], ["Ge", 0.0, 0.75, 0.1768], ["Ge", 0.25, 0.5, 0.1768], ["Ge", 0.5, 0.25, 0.1768], ["Ge", 0.75, 0.0, 0.1768], ["Ge", 0.5, 0.75, 0.1768], ["Ge", 0.75, 0.5, 0.1768], ["Ge", 0.125, 0.125, 0.1326], ["Ge", 0.375, 0.375, 0.1326], ["Ge", 0.125, 0.625, 0.1326], ["Ge", 0.375, 0.875, 0.1326], ["Ge", 0.625, 0.125, 0.1326], ["Ge", 0.875, 0.375, 0.1326], ["Ge", 0.625, 0.625, 0.1326], ["Ge", 0.875, 0.875, 0.1326], ["Ge", 0.9967, 0.0081, 0.0865], ["Ge", 0.2415, 0.2542, 0.0863], ["Ge", 0.9936, 0.5078, 0.0847], ["Ge", 0.245, 0.753, 0.0858], ["Ge", 0.4904, 0.0106, 0.0896], ["Ge", 0.7479, 0.2515, 0.0875], ["Ge", 0.4908, 0.5112, 0.0927], ["Ge", 0.7511, 0.7475, 0.0886], ["Ge", 0.1258, 0.39, 0.0397], ["Ge", 0.3581, 0.1209, 0.0412], ["Ge", 0.111, 0.8771, 0.0408], ["Ge", 0.388, 0.6373, 0.0433], ["Ge", 0.6078, 0.382, 0.0524], ["Ge", 0.8829, 0.1437, 0.0389], ["Ge", 0.6261, 0.8861, 0.0522], ["Ge", 0.8623, 0.6292, 0.0366], ["Ge", 0.0194, 0.2595, 0.9913], ["Ge", 0.2547, 0.973, 0.9941], ["Ge", 0.9722, 0.7767, 0.9918], ["Ge", 0.2876, 0.4925, 0.0006], ["Ge", 0.4733, 0.2738, 0.0082], ["Ge", 0.7624, 0.9876, 0.0069], ["Ge", 0.4962, 0.7964, 0.0022], ["Ge", 0.7115, 0.4988, 0.0029], ["O", 0.4843, 0.7393, 0.6349], ["O", 0.7809, 0.1347, 0.5726], ["O", 0.188, 0.2268, 0.4793], ["O", 0.7611, 0.1484, 0.7419], ["Al", 0.6761, 0.4075, 0.8558], ["Al", 0.1765, 0.4654, 0.8462], ["O", 0.8452, 0.844, 0.591], ["O", 0.6913, 0.5659, 0.6387], ["O", 0.6688, 0.9267, 0.7658], ["O", 0.1607, 0.3616, 0.7024], ["O", 0.0635, 0.7611, 0.95], ["O", 0.3921, 0.9044, 0.8754], ["Al", 0.5231, 0.5983, 0.7915], ["O", 0.4902, 0.5166, 0.7474], ["O", 0.9693, 0.3072, 0.942], ["O", 0.5388, 0.5558, 0.4832], ["O", 0.4214, 0.7116, 0.8085], ["O", 0.2704, 0.8128, 0.6723], ["Al", 0.1759, 0.7384, 0.5768], ["O", 0.8802, 0.367, 0.4555], ["O", 0.6289, 0.5403, 0.8276], ["Al", 0.3253, 0.6021, 0.9067], ["O", 0.0309, 0.5349, 0.4798], ["O", 0.7834, 0.762, 0.8249], ["Al", 0.9265, 0.4792, 0.8773], ["O", 0.6831, 0.7561, 0.692], ["Al", 0.1452, 0.1197, 0.5148], ["O", 0.4627, 0.0687, 0.5877], ["O", 0.8628, 0.2213, 0.6707], ["O", 0.6435, 0.0797, 0.8227], ["Al", 0.0021, 0.954, 0.8568], ["Al", 0.0966, 0.1679, 0.7601], ["O", 0.0481, 0.8324, 0.666], ["O", 0.2773, 0.5802, 0.9571], ["Al", 0.0692, 0.4895, 0.7058], ["O", 0.4569, 0.9739, 0.6708], ["Al", 0.011, 0.5383, 0.6171], ["Dy", 0.9091, 0.4067, 0.7885], ["O", 0.3141, 0.9451, 0.7538], ["O", 0.6614, 0.9572, 0.6198], ["O", 0.619, 0.5449, 0.9619], ["O", 0.1203, 0.6152, 0.8437], ["Dy", 0.9272, 0.7345, 0.5386], ["O", 0.9795, 0.2676, 0.751], ["Al", 0.5299, 0.2478, 0.7023], ["O", 0.3756, 0.8763, 0.9822], ["Al", 0.3699, 0.0858, 0.7634], ["Al", 0.2549, 0.8859, 0.8968], ["O", 0.6357, 0.6843, 0.7683], ["O", 0.4626, 0.7839, 0.7265], ["O", 0.7878, 0.3726, 0.9874], ["Al", 0.619, 0.1267, 0.9322], ["Al", 0.1546, 0.7132, 0.6685], ["O", 0.7561, 0.6849, 0.4984], ["Al", 0.7609, 0.4971, 0.5977], ["O", 0.6665, 0.0054, 0.9627], ["O", 0.5752, 0.7074, 0.5587], ["O", 0.5096, 0.1093, 0.8951], ["O", 0.1917, 0.5874, 0.6971], ["O", 0.2649, 0.6443, 0.4771], ["Dy", 0.6795, 0.7556, 0.626], ["Al", 0.466, 0.7801, 0.856], ["O", 0.4118, 0.5297, 0.5829], ["O", 0.8808, 0.9859, 0.8235], ["O", 0.2043, 0.1264, 0.6576], ["Al", 0.369, 0.1775, 0.5678], ["Al", 0.723, 0.2784, 0.6596], ["O", 0.9582, 0.6043, 0.9053], ["Dy", 0.1769, 0.9778, 0.696], ["Dy", 0.6601, 0.2772, 0.5474], ["O", 0.8879, 0.5888, 0.5862], ["O", 0.8989, 0.8441, 0.4702], ["O", 0.7753, 0.3152, 0.8282], ["Al", 0.7934, 0.9986, 0.5972], ["Dy", 0.9367, 0.2172, 0.6057], ["O", 0.5876, 0.789, 0.956], ["O", 0.7893, 0.5258, 0.7581], ["O", 0.4735, 0.6622, 0.8949], ["O", 0.3756, 0.3808, 0.4589], ["O", 0.3893, 0.3075, 0.6953], ["Al", 0.4433, 0.6751, 0.587], ["O", 0.2832, 0.0765, 0.5373], ["Dy", 0.4062, 0.2885, 0.9072], ["Al", 0.8152, 0.3261, 0.9377], ["O", 0.2365, 0.732, 0.8975], ["O", 0.5744, 0.8763, 0.8398], ["Al", 0.3642, 0.4079, 0.5587], ["Al", 0.0782, 0.7002, 0.8963], ["O", 0.3698, 0.8663, 0.4657], ["Al", 0.1243, 0.1101, 0.9211], ["Al", 0.4221, 0.8268, 0.6742], ["Al", 0.6183, 0.8087, 0.7369], ["O", 0.7657, 0.3436, 0.6105], ["O", 0.9817, 0.8059, 0.8721], ["O", 0.2385, 0.4784, 0.7948], ["O", 0.7897, 0.4289, 0.898], ["Al", 0.7518, 0.6228, 0.8003], ["O", 0.1311, 0.6453, 0.6188], ["O", 0.0735, 0.8523, 0.5772], ["O", 0.5471, 0.3594, 0.8774], ["O", 0.2234, 0.4412, 0.5327], ["O", 0.0235, 0.0657, 0.7261], ["O", 0.6433, 0.3565, 0.6977], ["O", 0.0711, 0.2049, 0.5526], ["Al", 0.6333, 0.6042, 0.5219], ["O", 0.0345, 0.3976, 0.8507], ["O", 0.2398, 0.1728, 0.8899], ["O", 0.2141, 0.7254, 0.7651], ["O", 0.0377, 0.5332, 0.7578], ["O", 0.1027, 0.6615, 0.5383], ["O", 0.5348, 0.2268, 0.9613], ["O", 0.465, 0.2903, 0.547], ["O", 0.3793, 0.0863, 0.8193], ["O", 0.8392, 0.8728, 0.9748], ["Al", 0.8977, 0.1624, 0.7203], ["Al", 0.7286, 0.9108, 0.8267], ["O", 0.0405, 0.3974, 0.597], ["Al", 0.2481, 0.2411, 0.6886], ["O", 0.1658, 0.9531, 0.8574], ["O", 0.9669, 0.5197, 0.6681], ["O", 0.3704, 0.3678, 0.9796], ["Al", 0.859, 0.7038, 0.8696], ["O", 0.125, 0.1463, 0.8111], ["O", 0.7497, 0.198, 0.9198], ["O", 0.8611, 0.5647, 0.8365], ["Al", 0.5058, 0.0204, 0.8508], ["Dy", 0.3136, 0.4687, 0.7312], ["Dy", 0.6651, 0.5523, 0.7085], ["O", 0.7408, 0.9585, 0.8862], ["O", 0.6882, 0.4799, 0.5493], ["O", 0.2912, 0.4643, 0.8832], ["O", 0.3257, 0.7692, 0.5692], ["O", 0.0607, 0.0078, 0.4931], ["O", 0.7396, 0.7233, 0.9072], ["O", 0.2804, 0.2942, 0.5873], ["Al", 0.6499, 0.081, 0.7672], ["Al", 0.1639, 0.5613, 0.5041], ["O", 0.698, 0.2366, 0.4863], ["O", 0.5312, 0.0054, 0.4956], ["O", 0.5114, 0.1416, 0.7452], ["Al", 0.2326, 0.0928, 0.8424], ["Al", 0.7216, 0.8729, 0.9307], ["Dy", 0.8152, 0.1395, 0.8582], ["Al", 0.1445, 0.3366, 0.5644], ["Al", 0.142, 0.6113, 0.7884], ["Al", 0.9862, 0.8858, 0.6196], ["O", 0.9307, 0.0281, 0.623], ["O", 0.2105, 0.9777, 0.9393], ["O", 0.2478, 0.1627, 0.7394], ["O", 0.5957, 0.1793, 0.6562], ["Al", 0.6079, 0.6577, 0.9265], ["O", 0.1235, 0.1553, 0.9737], ["Dy", 0.4077, 0.9302, 0.5385], ["Al", 0.5416, 0.0444, 0.6346], ["Al", 0.3464, 0.7958, 0.7645], ["O", 0.9951, 0.0738, 0.8931]]}, "definitions": "The barrier for holes is the channel's valence edge less the insulator's, and that for electrons is the insulator's conduction edge less the channel's. By our own rule, the glass's valence edge passes over one filled level for every 20 anions, which in oxides usually puts it 0.2 to 0.7 eV under the highest, and with nitrogen can put it further. Its conduction edge passes over up to as many empty levels that are spread over fewer than ten atoms.", "run_times": ["r²SCAN and HSE06 on the channel's crystal in our DFT code (8 atoms): 44 s on 16 vCPUs (Intel Xeon).", "melt, quench and vibrations of the glass with PET-MAD, 6 runs (115 atoms): 1,027 to 2,901 s each on 4 vCPUs (AMD EPYC, Intel Xeon).", "r²SCAN relaxation of the glass in our DFT code, 6 runs (115 atoms): 144 to 357 s each on 16 vCPUs (AMD EPYC, Intel Xeon).", "levels of the glass in our DFT code, once with HSE06 and twice with dielectric-dependent PBE0, 6 runs (115 atoms): 161 to 325 s each on 16 vCPUs (AMD EPYC, Intel Xeon).", "melt and quench of the insulator on the channel with PET-MAD, 10 runs (244 atoms): 864 to 1,401 s each on 16 vCPUs (AMD EPYC).", "r²SCAN relaxation of the stack in our DFT code, 10 runs (244 atoms): 256 to 697 s each on 16 vCPUs (AMD EPYC, Intel Xeon)."]}